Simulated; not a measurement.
{"formula": "Cr2FeNi9", "space_group": "P4/mmm", "property": "magnetocrystalline anisotropy and orbital moments", "method": {"name": "r²SCAN with spin–orbit coupling, in the projected form, by second variation, summed by tetrahedra", "program": "dft", "known_error": "On 20 ferromagnetic metals in our tests, given their measured structures and orders, it had the measured easy direction for 16 and the anisotropy constant within a factor of two for 10, but another order can reverse its sign. r²SCAN has no unique form for spins that can tilt. On 60 random magnets with small cells, in the DFT code but with smearing, older PAW data and coarser k-meshes, the spin–orbit part in its multicollinear form, which we trust less, differed from the projected form's by a median of 21%, and had the other sign for 6. In the projected form, second variation came within 10% of self-consistent runs for 56 of the 58 of those that had both."}, "notes": ["The anisotropy is for 0 K, and includes the dipolar energy. We haven't tested the orbital moments against measurements.", "An element's sites are numbered as they come in the structure.", "The remaining notes are on the crystal's structure and ground state.", "r²SCAN puts the magnetic metals Cr, Fe and Co too low in energy beside many of their compounds, so one that has been made can seem unstable, most of all where that element is among its competing phases.", "r²SCAN can give a metal moments that are too large, or that the real one lacks, and can choose the wrong order."], "values": {"anisotropy_constant_MJ_per_m3": -0.53, "anisotropy_energy_meV_per_magnetic_atom": -0.055, "easy_plane_at_right_angles_to": "c", "direction_is_clear_of_the_k_point_error": true, "field_that_turns_it_out_of_the_plane_T": 1.1, "spin_magnetisation_T": 1.18, "orbital_moments_μB": {"spins along c": {"Cr": 0.01, "Fe": 0.05, "Ni1": 0.041, "Ni2": 0.013, "Ni3": 0.011, "Ni4": 0.034}, "spins along a": {"Cr": 0.011, "Fe": 0.048, "Ni1": 0.04, "Ni2": 0.006, "Ni3": 0.016, "Ni4": 0.033}}}, "structure": {"cell": {"a": 3.528, "c": 10.594}, "sites": [["Cr", "2g", 0, 0, 0.3341], ["Fe", "1a", 0, 0, 0], ["Ni", "1c", 0.5, 0.5, 0], ["Ni", "2e", 0, 0.5, 0.5], ["Ni", "2h", 0.5, 0.5, 0.3318], ["Ni", "4i", 0, 0.5, 0.1635]], "relaxed_in": "r²SCAN", "starting_structure": "a calculated one from the Alexandria database"}, "ground_state": {"method": "r²SCAN", "program": "dft", "energy_above_hull_meV_per_atom": 21, "magnetic_order": "ferromagnetic"}, "notes_on_the_results": {"notes": ["Spin–orbit coupling is added to the collinear state by second variation. In r²SCAN the spin moments within atomic spheres are Cr 2.61, Fe 3.19, Ni1 0.76, Ni2 0.39, Ni3 0.47, Ni4 0.69 μB. The magnetic atoms are taken to be those of Cr, Fe, Ni1 and Ni4.", "The spins lie in the plane at right angles to c. Along c they cost 0.055 meV per magnetic atom more, so K = −0.53 MJ/m³, to within about 0.14 from the k-points and how they are summed.", "In meV per magnetic atom, the energy along a less that along c is made of −0.0253 from spin–orbit coupling in second variation with smearing, −0.0288 from removing the smearing and −0.0005 from the dipolar fields between the atoms (without a sample's shape). Half the change in each element's spin–orbit energy is Cr +0.0008, Fe +0.0010, Ni −0.0263. That splits what two elements cause together equally between them, and would add up to the first part if second order were exact. The shares leave out what removing the smearing adds, so they are at best a rough guide to which element causes the anisotropy.", "Orbital moments are means over a site's atoms, projected on orthogonalised (Löwdin) atomic orbitals, in second variation, and positive where parallel to the atom's spin.", "As a magnet it has no easy axis, and so no magnetic hardness.", "The dipolar part is summed over the spin density of the run without spin–orbit coupling. It leaves out each atom's field on itself, taking an atom to be all the points that lie nearest to it.", "In its projected form, r²SCAN sees the spin density only along the direction that is being tested, so a tilt of the spins away from that direction has no exchange field.", "The finest k-mesh has 7,776 points. The directions' energies are summed on it by tetrahedra, which have no smearing but converge more slowly with the k-mesh. The density, the spin and orbital moments and the elements' shares have a Gaussian smearing of 0.1 eV. The PAW data and the cutoff, of 561 eV, are the defaults of the DFT code."]}, "run_times": {"this_property": ["r²SCAN single point (12 atoms, 288 k-points, spin-polarised): 29 s on 4 vCPUs (Intel Xeon).", "NumPy and SciPy, dipolar sum over the spin density: 5 s on 4 vCPUs (Intel Xeon).", "r²SCAN single point with force-theorem magnetic anisotropy, continued from the converged state, 2 runs (12 atoms, 288 k-points, spin-polarised): 3.9 min (2,304-point k-mesh for the non-self-consistent bands) and 9.1 min (7,776-point k-mesh for the non-self-consistent bands) on 4 vCPUs (Intel Xeon).", "Together these used 54 vCPU-minutes."]}}